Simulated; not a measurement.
{"material": "LaLuO₃/Ba₀.₅Sr₀.₅Zr₀.₇₅Sn₀.₂₅O₃ on Ba₀.₅Sr₀.₅Zr₀.₇₅Sn₀.₂₅O₃(001)", "family": "junctions of perovskite oxides", "design": {"substrate": "Ba0.5Sr0.5Zr0.75Sn0.25O3", "face": "001", "first": "LaLuO3", "second": "Ba0.5Sr0.5Zr0.75Sn0.25O3"}, "junction": "LaLuO₃/Ba₀.₅Sr₀.₅Zr₀.₇₅Sn₀.₂₅O₃ on Ba₀.₅Sr₀.₅Zr₀.₇₅Sn₀.₂₅O₃(001)", "structure": "perovskite", "substrate": "Ba₀.₅Sr₀.₅Zr₀.₇₅Sn₀.₂₅O₃", "face": "(001)", "method": {"program": "dft", "version": "0.2.0 for most permittivities and relaxations of superlattices", "settings": "PAW at 520 eV. Each layer is relaxed in r²SCAN as a strained bulk crystal. Its band edges are those of a dielectric-dependent hybrid, which is PBE0 with its share of exact exchange set once to the inverse of the layer's electronic permittivity in r²SCAN. r²SCAN adds the shifts from a finer k-mesh and from spin–orbit coupling. The potentials at the atoms of an r²SCAN superlattice line up the two layers, whose middles are held while the interfaces relax, and the barriers are the mean of its two interfaces'."}, "check_against_measurements": {"summary": "The barrier for holes was compared with five measured junctions (Schafranek et al., 2011; Treske et al., 2015; Baniecki et al., 2017; Kim et al., 2019; Hoffmann et al., 2026), which are too few for a verdict. Two of the five are photoemission values that their authors think 0.3 and 0.4 eV too small, and two more junctions were left out since laboratories disagree. Its mean error was 0.58 eV in a value, more than the measured values' mean size of 0.34 eV, and 0.43 eV in a change between two junctions, which beats predicting no change (0.73 eV) only through one of the five. Two barriers calculated as 1.1 eV were measured as 0.16 and 0.30 eV, and one calculated as −0.54 eV as 0.15 eV. HSE06, which hadn't been chosen beforehand, did better on the same five, with 0.37 eV in a value and 0.16 eV in a change. The barrier for electrons did worse than predicting no change, with a mean error of 1.2 eV on six junctions, whose values were derived from valence offsets and gaps, or from tunnelling fits that their authors call underestimates (Kim et al., 2017 and 2019; Cho et al., 2021). Alloys and the gaps are unchecked.", "properties": {"barrier for holes": {"bar": "missed, with too few cases, an error in a change of 0.43 eV, against a bar of 0.35 and 0.73 for predicting no change, and an error in a value of 0.58 eV, against a bar of 0.17", "least_change_taken_as_resolved": "0.75 eV"}}, "failed": {"barrier for electrons": "an error in a change of 0.83 eV, against a bar of 0.13 and 0.27 for predicting no change"}}, "warnings": "An alloy is one small ordered cell, the interfaces are undoped, and the atoms don't vibrate. Whether a layer could be grown, or would relax its strain, separate or take another structure, is untested. Each bulk layer keeps a centre of inversion, so a ferroelectric is calculated unpolarised. The superlattice's free planes can polarise. In five junctions with a titanate, barring their moves in the plane changed the r²SCAN line-up by up to 0.05 eV. Relaxed in the DFT code's r²SCAN, eleven alloys' lattice constants lay from 0.1% below to 0.8% above the interpolated ones, so an alloy's strains can be out by that much. Two B cations in equal amounts are in rock-salt order, whose gap may be far from a random alloy's. The layers share an AO plane at one interface and a BO₂ plane at the other, and the barriers are the mean of the two. Those planes leave no charge even where the cations' valences differ, so any electron gas is left out.", "definitions": "The barrier for electrons is the second layer's conduction edge less the first's, and that for holes is the first's valence edge less the second's. Of the four methods, the last is the result, and the only one that the check against measurements speaks of. The substrate only sets the lattice in the plane. Strain is positive under tension, against a lattice that in an alloy is interpolated linearly between calculated ones.", "barriers_from_the_first_layer_into_the_second_eV": {"r²SCAN": {"electrons": -1.134, "holes": 0.843}, "HSE06": {"electrons": -1.546, "holes": 0.57}, "dielectric-dependent hybrid": {"electrons": -1.499, "holes": 0.624}, "that hybrid with spin–orbit coupling": {"electrons": -1.51, "holes": 0.836}}, "calculated_alignment": "staggered (type II)", "layers": [{"material": "LaLuO₃", "is_an_ordered_model_of_an_alloy": false, "strains_along_the_cell_vectors_in_the_plane_percent": [-1.01, -1.01], "principal_strains_in_the_plane_percent": [-1.01, -1.01], "strain_along_the_growth_percent": 0.99, "mean_bonds_A": {"Lu–O": 2.203}, "warning": "The spin–orbit shift of a valence edge with Lu 4f in it is r²SCAN's, and is too large. In LaLuO₃ the DFT code gives 0.21 eV in r²SCAN, and 0.04 eV in the hybrid itself.", "mean_B_O_B_angles_degrees": {"in the plane": 142.7, "across the plane": 141.2}, "electronic_permittivity_r2scan": 4.37, "share_of_exact_exchange": 0.229, "orbitals_of_the_edges_r2scan": {"valence": {"O 2p": 0.668, "Lu 5p": 0.006, "Lu 4f": 0.287, "La 5p": 0.005, "La 5d": 0.025, "La 4f": 0.008}, "conduction": {"O 2p": 0.017, "Lu 5d": 0.31, "La 5d": 0.125, "La 4f": 0.547}}, "gap_eV": {"r²SCAN": 4.586, "HSE06": 6.296, "dielectric-dependent hybrid": 6.811, "that hybrid with spin–orbit coupling": 6.606}, "structure_before_relaxing_A": {"symbols": ["O", "O", "O", "O", "O", "O", "O", "O", "O", "O", "O", "O", "Lu", "Lu", "Lu", "Lu", "La", "La", "La", "La"], "cell": [[5.855, 0.0, 0.0], [0.0, 5.855, 0.0], [0.0, 0.0, 8.416328]], "positions": [[1.317375, 1.610125, -0.21041], [4.244875, 1.317375, 0.21041], [1.610125, 4.537625, -0.21041], [4.537625, 4.244875, 0.21041], [0.292747, 0.0, 2.104082], [2.634753, 2.9275, 2.104082], [1.317375, 1.610125, 4.418574], [4.244875, 1.317375, 3.997754], [1.610125, 4.537625, 4.418574], [4.537625, 4.244875, 3.997754], [-0.292747, 0.0, 6.312246], [3.220247, 2.9275, 6.312246], [0.0, 0.0, 0.0], [2.9275, 2.9275, 0.0], [0.0, 0.0, 4.208164], [2.9275, 2.9275, 4.208164], [2.9275, 0.0, 2.104082], [0.0, 2.9275, 2.104082], [2.9275, 0.0, 6.312246], [0.0, 2.9275, 6.312246]]}, "structure_after_relaxing_A": {"symbols": ["O", "O", "O", "O", "O", "O", "O", "O", "O", "O", "O", "O", "Lu", "Lu", "Lu", "Lu", "La", "La", "La", "La"], "cell": [[5.855, 0.0, 0.0], [0.0, 5.855, 0.0], [0.0, 0.0, 8.44747]], "positions": [[1.155664, 1.774814, 7.901959], [4.083164, 1.152686, 0.545511], [1.771836, 4.702314, 7.901959], [4.699336, 4.080186, 0.545511], [0.691236, 0.27178, 2.111868], [2.236264, 3.19928, 2.111868], [1.155664, 1.774814, 4.769247], [4.083164, 1.152686, 3.678224], [1.771836, 4.702314, 4.769247], [4.699336, 4.080186, 3.678224], [5.163764, -0.27178, 6.335603], [3.618736, 2.65572, 6.335603], [-0.0, 0.0, 0.0], [2.9275, 2.9275, 0.0], [0.0, 0.0, 4.223735], [2.9275, 2.9275, 4.223735], [3.008279, -0.260443, 2.111868], [-0.080779, 2.667057, 2.111868], [2.846721, 0.260443, 6.335603], [0.080779, 3.187943, 6.335603]]}}, {"material": "Ba₀.₅Sr₀.₅Zr₀.₇₅Sn₀.₂₅O₃", "is_an_ordered_model_of_an_alloy": true, "strains_along_the_cell_vectors_in_the_plane_percent": [0.0, 0.0], "principal_strains_in_the_plane_percent": [0.0, 0.0], "strain_along_the_growth_percent": 0.11, "mean_bonds_A": {"Zr–O": 2.096, "Sn–O": 2.07}, "mean_B_O_B_angles_degrees": {"in the plane": 167.0, "across the plane": 164.3}, "electronic_permittivity_r2scan": 4.26, "share_of_exact_exchange": 0.235, "orbitals_of_the_edges_r2scan": {"valence": {"O 2p": 0.998}, "conduction": {"O 2p": 0.011, "Zr 4d": 0.987}}, "gap_eV": {"r²SCAN": 4.294, "HSE06": 5.32, "dielectric-dependent hybrid": 5.936, "that hybrid with spin–orbit coupling": 5.932}, "structure_before_relaxing_A": {"symbols": ["O", "O", "O", "O", "O", "O", "O", "O", "O", "O", "O", "O", "Zr", "Zr", "Zr", "Sn", "Ba", "Sr", "Ba", "Sr"], "cell": [[5.855, 0.0, 0.0], [0.0, 5.855, 0.0], [0.0, 0.0, 8.281]], "positions": [[1.317375, 1.610125, -0.207006], [4.244875, 1.317375, 0.207006], [1.610125, 4.537625, -0.207006], [4.537625, 4.244875, 0.207006], [0.292778, 0.0, 2.07025], [2.634722, 2.9275, 2.07025], [1.317375, 1.610125, 4.347506], [4.244875, 1.317375, 3.933494], [1.610125, 4.537625, 4.347506], [4.537625, 4.244875, 3.933494], [-0.292778, 0.0, 6.21075], [3.220278, 2.9275, 6.21075], [0.0, 0.0, 0.0], [2.9275, 2.9275, 0.0], [0.0, 0.0, 4.1405], [2.9275, 2.9275, 4.1405], [2.9275, 0.0, 2.07025], [0.0, 2.9275, 2.07025], [2.9275, 0.0, 6.21075], [0.0, 2.9275, 6.21075]]}, "structure_after_relaxing_A": {"symbols": ["O", "O", "O", "O", "O", "O", "O", "O", "O", "O", "O", "O", "Zr", "Zr", "Zr", "Sn", "Ba", "Sr", "Ba", "Sr"], "cell": [[5.855, 0.0, 0.0], [0.0, 5.855, 0.0], [0.010348, -0.013901, 8.290457]], "positions": [[1.273516, 1.652274, 8.014692], [4.213753, 1.287135, 0.018598], [1.651594, 4.553964, 8.271859], [4.591832, 4.188825, 0.275765], [0.174808, 0.223709, 2.075133], [2.682571, 2.777724, 2.088001], [1.427592, 1.517473, 4.412475], [4.385263, 1.463799, 4.125038], [1.480085, 4.3773, 4.165419], [4.437755, 4.323626, 3.877982], [5.69054, -0.23761, 6.215324], [3.182777, 3.063375, 6.202457], [0.0, -0.0, 0.0], [2.9275, 2.9275, 0.0], [0.005174, -0.00695, 4.145229], [2.932674, 2.92055, 4.145229], [2.950686, -0.032986, 2.089658], [0.034719, 2.874797, 2.111662], [2.914662, 0.019085, 6.2008], [-0.024371, 2.966303, 6.178795]]}}], "superlattice": {"thicknesses_A": {"Ba₀.₅Sr₀.₅Zr₀.₇₅Sn₀.₂₅O₃": 22.8, "LaLuO₃": 27.5}, "atoms_held": [1, 3, 6, 8, 11, 14, 17, 20, 23, 26, 29, 31, 34, 36, 39, 42, 45, 48, 51, 53, 56, 59, 63, 66, 70, 73, 76, 79, 82, 85, 89, 92, 95, 98, 102, 105, 108, 111, 115, 118], "structure_before_relaxing_A": {"symbols": ["O", "O", "O", "O", "O", "O", "O", "O", "O", "O", "O", "O", "O", "O", "O", "O", "O", "O", "O", "O", "O", "O", "O", "O", "O", "O", "O", "O", "O", "O", "O", "O", "O", "Zr", "Zr", "Zr", "Zr", "Zr", "Zr", "Zr", "Zr", "Sn", "Sn", "Sn", "Ba", "Ba", "Ba", "Sr", "Sr", "Sr", "Ba", "Ba", "Sr", "Sr", "Sr", "O", "O", "O", "O", "O", "O", "O", "O", "O", "O", "O", "O", "O", "O", "O", "O", "O", "O", "O", "O", "O", "O", "O", "O", "O", "O", "O", "O", "O", "O", "O", "O", "O", "O", "O", "O", "O", "O", "O", "Lu", "Lu", "Lu", "Lu", "Lu", "Lu", "Lu", "Lu", "Lu", "Lu", "Lu", "Lu", "Lu", "La", "La", "La", "La", "La", "La", "La", "La", "La", "La", "La", "La", "La"], "cell": [[5.855, 0.0, 0.0], [0.0, 5.855, 0.0], [0.028457, -0.038228, 50.253034]], "positions": [[1.291625, 1.627947, 49.977269], [1.273516, 1.652274, 8.014692], [1.283864, 1.638373, 16.305149], [4.224101, 1.273234, 8.309055], [4.234449, 1.259333, 16.599512], [1.669703, 4.529637, 50.234436], [1.651594, 4.553964, 8.271859], [1.661942, 4.540063, 16.562316], [4.60218, 4.174924, 8.566222], [4.612528, 4.161023, 16.856679], [0.174808, 0.223709, 2.075133], [0.185156, 0.209808, 10.36559], [0.195504, 0.195907, 18.656047], [2.682571, 2.777724, 2.088001], [2.692919, 2.763823, 10.378458], [2.703267, 2.749922, 18.668915], [1.427592, 1.517473, 4.412475], [1.43794, 1.503572, 12.702932], [1.448288, 1.489671, 20.993389], [4.385263, 1.463799, 4.125038], [4.395611, 1.449898, 12.415495], [4.405959, 1.435997, 20.705952], [1.480085, 4.3773, 4.165419], [1.490433, 4.363399, 12.455876], [1.500781, 4.349498, 20.746333], [4.437755, 4.323626, 3.877982], [4.448103, 4.309725, 12.168439], [4.458451, 4.295824, 20.458896], [5.69054, 5.61739, 6.215324], [5.700888, 5.603489, 14.505781], [3.182777, 3.063375, 6.202457], [3.193125, 3.049474, 14.492914], [3.203473, 3.035573, 22.783371], [0.0, -0.0, -0.0], [0.010348, 5.841099, 8.290457], [0.020696, 5.827198, 16.580914], [2.937848, 2.913599, 8.290457], [2.948196, 2.899698, 16.580914], [0.005174, 5.84805, 4.145229], [0.015522, 5.834149, 12.435686], [0.02587, 5.820248, 20.726143], [2.932674, 2.92055, 4.145229], [2.943022, 2.906649, 12.435686], [2.95337, 2.892748, 20.726143], [2.950686, 5.822014, 2.089658], [2.961034, 5.808113, 10.380115], [2.971382, 5.794212, 18.670572], [0.034719, 2.874797, 2.111662], [0.045067, 2.860896, 10.402119], [0.055415, 2.846995, 18.692576], [2.914662, 0.019085, 6.2008], [2.92501, 0.005184, 14.491257], [5.830629, 2.966303, 6.178795], [5.840977, 2.952402, 14.469252], [5.851325, 2.938501, 22.759709], [1.184121, 1.736586, 24.365113], [1.184121, 1.736586, 32.812583], [1.184121, 1.736586, 41.260053], [4.111621, 1.114458, 25.456135], [4.111621, 1.114458, 33.903605], [4.111621, 1.114458, 42.351075], [4.083164, 1.152686, 0.545511], [1.800293, 4.664086, 24.365113], [1.800293, 4.664086, 32.812583], [1.800293, 4.664086, 41.260053], [4.727793, 4.041958, 25.456135], [4.727793, 4.041958, 33.903605], [4.727793, 4.041958, 42.351075], [4.699336, 4.080186, 0.545511], [0.719693, 0.233552, 27.022492], [0.719693, 0.233552, 35.469962], [0.719693, 0.233552, 43.917432], [2.264721, 3.161052, 27.022492], [2.264721, 3.161052, 35.469962], [2.264721, 3.161052, 43.917432], [1.184121, 1.736586, 29.679871], [1.184121, 1.736586, 38.127341], [1.184121, 1.736586, 46.574811], [4.111621, 1.114458, 28.588848], [4.111621, 1.114458, 37.036318], [4.111621, 1.114458, 45.483788], [1.800293, 4.664086, 29.679871], [1.800293, 4.664086, 38.127341], [1.800293, 4.664086, 46.574811], [4.727793, 4.041958, 28.588848], [4.727793, 4.041958, 37.036318], [4.727793, 4.041958, 45.483788], [5.192221, 5.544992, 22.798757], [5.192221, 5.544992, 31.246227], [5.192221, 5.544992, 39.693697], [5.192221, 5.544992, 48.141167], [3.647193, 2.617492, 31.246227], [3.647193, 2.617492, 39.693697], [3.647193, 2.617492, 48.141167], [0.028457, 5.816772, 24.910624], [0.028457, 5.816772, 33.358094], [0.028457, 5.816772, 41.805564], [2.955957, 2.889272, 24.910624], [2.955957, 2.889272, 33.358094], [2.955957, 2.889272, 41.805564], [2.9275, 2.9275, -0.0], [0.028457, 5.816772, 29.134359], [0.028457, 5.816772, 37.581829], [0.028457, 5.816772, 46.029299], [2.955957, 2.889272, 29.134359], [2.955957, 2.889272, 37.581829], [2.955957, 2.889272, 46.029299], [3.036736, 5.556329, 27.022492], [3.036736, 5.556329, 35.469962], [3.036736, 5.556329, 43.917432], [5.802678, 2.628829, 27.022492], [5.802678, 2.628829, 35.469962], [5.802678, 2.628829, 43.917432], [2.875178, 0.222215, 22.798757], [2.875178, 0.222215, 31.246227], [2.875178, 0.222215, 39.693697], [2.875178, 0.222215, 48.141167], [0.109236, 3.149715, 31.246227], [0.109236, 3.149715, 39.693697], [0.109236, 3.149715, 48.141167]]}, "structure_after_relaxing_A": {"symbols": ["O", "O", "O", "O", "O", "O", "O", "O", "O", "O", "O", "O", "O", "O", "O", "O", "O", "O", "O", "O", "O", "O", "O", "O", "O", "O", "O", "O", "O", "O", "O", "O", "O", "Zr", "Zr", "Zr", "Zr", "Zr", "Zr", "Zr", "Zr", "Sn", "Sn", "Sn", "Ba", "Ba", "Ba", "Sr", "Sr", "Sr", "Ba", "Ba", "Sr", "Sr", "Sr", "O", "O", "O", "O", "O", "O", "O", "O", "O", "O", "O", "O", "O", "O", "O", "O", "O", "O", "O", "O", "O", "O", "O", "O", "O", "O", "O", "O", "O", "O", "O", "O", "O", "O", "O", "O", "O", "O", "O", "Lu", "Lu", "Lu", "Lu", "Lu", "Lu", "Lu", "Lu", "Lu", "Lu", "Lu", "Lu", "Lu", "La", "La", "La", "La", "La", "La", "La", "La", "La", "La", "La", "La", "La"], "cell": [[5.855, 0.0, 0.0], [0.0, 5.855, 0.0], [0.028457, -0.038228, 50.253034]], "positions": [[1.242288, 1.602267, 49.745671], [1.273516, 1.652274, 8.014692], [1.297195, 1.616495, 16.310217], [4.224101, 1.273234, 8.309055], [4.269115, 1.299592, 16.681736], [1.734894, 4.632812, 49.764317], [1.651594, 4.553964, 8.271859], [1.639581, 4.51798, 16.490952], [4.60218, 4.174924, 8.566222], [4.579051, 4.179235, 16.849116], [0.247411, 0.167862, 2.048329], [0.185156, 0.209808, 10.36559], [0.285803, 0.111072, 18.664321], [2.589609, 2.850493, 2.122488], [2.692919, 2.763823, 10.378458], [2.592819, 2.861239, 18.698467], [1.4141, 1.50099, 4.425441], [1.43794, 1.503572, 12.702932], [1.433215, 1.539074, 21.07301], [4.375998, 1.457053, 4.064808], [4.395611, 1.449898, 12.415495], [4.338985, 1.334798, 20.490209], [1.446658, 4.360059, 4.254722], [1.490433, 4.363399, 12.455876], [1.705476, 4.53001, 21.067633], [4.419656, 4.328019, 3.899444], [4.448103, 4.309725, 12.168439], [4.61481, 4.184901, 20.368872], [5.664933, 5.641697, 6.218663], [5.700888, 5.603489, 14.505781], [3.196812, 3.034147, 6.203352], [3.193125, 3.049474, 14.492914], [3.460489, 2.74579, 22.730051], [-0.042869, -0.003802, -0.040654], [0.010348, 5.841099, 8.290457], [0.023286, 5.803513, 16.592277], [2.937848, 2.913599, 8.290457], [2.925644, 2.899396, 16.584805], [-0.000558, 5.834078, 4.146551], [0.015522, 5.834149, 12.435686], [0.009721, 5.832768, 20.756953], [2.913124, 2.916016, 4.147237], [2.943022, 2.906649, 12.435686], [3.006686, 2.920365, 20.742339], [2.933296, 5.805014, 2.102888], [2.961034, 5.808113, 10.380115], [2.971613, 5.760793, 18.680239], [0.025801, 2.846165, 2.217553], [0.045067, 2.860896, 10.402119], [0.0034, 2.773075, 18.619318], [2.912758, 0.017938, 6.201176], [2.92501, 0.005184, 14.491257], [5.829102, 2.966958, 6.191195], [5.840977, 2.952402, 14.469252], [5.945701, 3.071344, 22.752424], [1.252499, 1.696252, 24.36404], [1.184121, 1.736586, 32.812583], [1.18954, 1.735317, 41.257512], [4.118813, 1.113754, 25.316212], [4.111621, 1.114458, 33.903605], [4.127283, 1.129079, 42.367149], [4.098142, 1.059509, 0.098867], [1.90504, 4.755133, 24.417229], [1.800293, 4.664086, 32.812583], [1.798365, 4.662246, 41.255222], [4.746996, 4.0516, 25.431019], [4.727793, 4.041958, 33.903605], [4.721687, 4.054174, 42.359556], [4.851754, 4.030304, 0.287034], [0.724342, 0.244188, 27.00971], [0.719693, 0.233552, 35.469962], [0.735813, 0.238342, 43.918554], [2.268108, 3.180099, 27.001725], [2.264721, 3.161052, 35.469962], [2.256416, 3.166361, 43.912023], [1.199874, 1.733883, 29.678289], [1.184121, 1.736586, 38.127341], [1.198914, 1.724506, 46.604469], [4.129443, 1.141142, 28.524101], [4.111621, 1.114458, 37.036318], [4.12442, 1.11101, 45.50747], [1.78871, 4.658619, 29.682928], [1.800293, 4.664086, 38.127341], [1.813546, 4.663663, 46.585748], [4.726269, 4.058437, 28.560509], [4.727793, 4.041958, 37.036318], [4.728818, 4.049664, 45.480098], [5.317226, 5.661475, 22.744508], [5.188227, 5.551474, 31.236854], [5.192221, 5.544992, 39.693697], [5.28099, 5.553023, 48.1543], [3.65213, 2.6182, 31.234937], [3.647193, 2.617492, 39.693697], [3.624198, 2.672131, 48.105699], [0.079824, 5.813793, 24.899757], [0.028457, 5.816772, 33.358094], [0.035034, 5.818881, 41.80611], [2.938109, 2.914929, 24.892153], [2.955957, 2.889272, 33.358094], [2.955246, 2.892271, 41.805939], [2.999095, 2.948973, -0.017534], [0.029425, 5.8265, 29.117082], [0.028457, 5.816772, 37.581829], [0.06004, 5.807075, 46.019822], [2.962295, 2.901005, 29.116564], [2.955957, 2.889272, 37.581829], [2.947854, 2.893761, 46.021729], [3.05248, 5.574575, 26.955751], [3.036736, 5.556329, 35.469962], [3.056761, 5.557706, 43.926862], [5.805538, 2.643234, 26.991038], [5.802678, 2.628829, 35.469962], [5.797094, 2.629897, 43.917682], [2.916415, 0.248284, 22.858181], [2.867791, 0.224939, 31.2397], [2.875178, 0.222215, 39.693697], [2.903274, 0.235857, 48.155937], [0.11653, 3.154197, 31.23494], [0.109236, 3.149715, 39.693697], [0.1007, 3.116352, 48.186736]]}}, "run_times": ["r²SCAN relaxation of a strained layer in the DFT code, 4 runs (20 atoms): 50 to 82 s each on 16 vCPUs (AMD EPYC, Intel Xeon).", "r²SCAN bands and permittivity of a strained layer in the DFT code, 2 runs (20 atoms): 143 to 156 s each on 16 vCPUs (AMD EPYC).", "r²SCAN, HSE06, dielectric-dependent hybrid and spin–orbit levels of a strained layer in the DFT code, 2 runs (20 atoms): 183 to 251 s each on 16 vCPUs (AMD EPYC).", "r²SCAN relaxation of the superlattice (120 atoms): 527 s on 16 vCPUs (AMD EPYC)."]}